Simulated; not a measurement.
{"formula": "CsTaB2O6", "space_group": "Pmn2_1", "property": "spin–orbit splittings at the band edges", "method": {"name": "r²SCAN with spin–orbit coupling", "program": "dft", "known_error": "In our tests on 11 semiconductors with no atom heavier than tellurium, r²SCAN's split-off energies were typically 5% under the measured ones (in Carrier and Wei, arXiv:cond-mat/0403409), while its gaps are usually too narrow, and its spin splittings have had only one test against measurement (Sakano et al., arXiv:1205.3005)."}, "notes": ["The bands, and so the gap, were made self-consistent with spin–orbit coupling, with no atom moved.", "Coordinates of k are in the reciprocal axes of the conventional cell.", "The remaining notes are on the crystal's structure and ground state.", "In a wide-gap oxide of Ti, V, Nb, Ta, Mo or W, the gap in r²SCAN is typically 0 to 15% below the measured edge of absorption, by our tests."], "structure": {"cell": {"a": 7.606, "b": 3.91, "c": 9.834}, "sites": [["Cs", "2a", 0, -0.0164, 0], ["Ta", "2a", 0, 0.5592, 0.3852], ["B", "4b", 0.1626, 0.4938, 0.6741], ["O", "2a", 0, 0.0382, 0.3827], ["O", "2a", 0, 0.4806, 0.7402], ["O", "4b", 0.1756, 0.5334, 0.5378], ["O", "4b", 0.1914, 0.5368, 0.2517]], "relaxed_in": "r²SCAN", "starting_structure": "a measured one from the Crystallography Open Database"}, "values": {"r²SCAN_gap_without_the_coupling_eV": 3.96, "r²SCAN_gap_with_the_coupling_eV": 3.91, "valence_top_at": "zone-boundary point k = (0, 0.5, 0)", "conduction_bottom_at": "near k = (0.04, 0, 0)", "valence_spin_splitting_meV": 0, "valence_spin_splitting_coefficient_α_eV_Å": "under 0.05", "conduction_spin_splitting_meV": 16, "conduction_spin_splitting_coefficient_α_eV_Å": 0.23}, "ground_state": {"method": "r²SCAN", "program": "dft", "energy_above_hull_meV_per_atom": 0, "magnetic_order": "none"}, "notes_on_the_results": {"notes": ["Without the coupling, neither edge is a threefold level that lies clear of the other bands, so no split-off energy is given.", "Spins at the valence edge: the band's two branches lie within 1 meV of each other. Near the zone-boundary point k = (0, 0.5, 0) they have no splitting that is linear in k, or one with a coefficient under 0.05 eV Å. The fit gives about 0.048, which is too small to be resolved here.", "Spins at the conduction edge: the band's two branches lie 16 meV apart. The edge lies 0.034 Å⁻¹ from Γ, where time reversal makes them meet, and 3.9 meV lower than the band there. Near Γ they part by 2αk, with a linear coefficient α of 0.23 eV Å along [1 0 0] and next to nothing across it. The spins keep mostly to one axis, along [0 1 0]. Their component along it makes up 99% of their squared length, with each direction of k weighted by its splitting squared. Rashba's pattern makes up 39% of the spins' squared length, with the same weights."]}, "run_times": {"this_property": ["r²SCAN+SOC single point with band energies (20 atoms, 36 k-points, with a search for the band edges over many further k-points): 73 s on 16 vCPUs (AMD EPYC)."]}}